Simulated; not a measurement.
{"formula": "La3CuSiS7", "space_group": "P6_3", "property": "Pockels effect", "method": {"name": "r²SCAN perturbation theory for χ⁽²⁾, the Raman tensors, the Born charges and the vibrations at Γ, in a clamped cell at 0 K and at low optical frequency", "program": "The DFT code, with our own scripts for combining those by Veithen, Gonze and Ghosez's formula", "known_error": "In our tests on ten bulk crystals with gaps over 1.5 eV in r²SCAN, a main entry was typically 16% from the measured one and 0.6 to 1.3 times it, but three or four times off against films of AlN and GaN, and other entries were rougher."}, "notes": ["r is in Voigt's notation, with x along a and z along c. Symmetry gives the entries that aren't listed, and all change sign in the inverted crystal.", "Each largest value is over all polarisations of the light and directions of the field. The field's sense, which isn't given, is the one that makes r positive, and its parts' signs follow that.", "A field E changes the refractive index n by −n³rE/2.", "Copper's filled 3d levels lie too high in r²SCAN, which often makes the gap far too narrow, so the electrons' response may be several times too large.", "The remaining notes are on the crystal's structure and ground state.", "r²SCAN puts Cu's and Ag's filled d levels too high, so such a compound's gap is typically 0.6 to 1.1 eV too narrow, and can close."], "values": {"largest_r_pm_per_V": 1.01, "largest_n3r_pm_per_V": 16.1, "largest_n3r_over_the_permittivity_along_the_field_pm_per_V": 1.02, "of_the_largest_r": {"light_polarised": "along c", "field": "along c", "electrons_part_pm_per_V": -0.03, "ions_part_pm_per_V": 1.04, "clamped_permittivity_along_the_field": 15.8, "vibrations_that_give_most": [{"frequency_cm-1": 160, "part_pm_per_V": 0.59, "kinetic_energy": "76% on La and 22% on S"}, {"frequency_cm-1": 132, "part_pm_per_V": 0.47, "kinetic_energy": "64% on S, 24% on La and 11% on Si"}, {"frequency_cm-1": 174, "part_pm_per_V": -0.23, "kinetic_energy": "63% on S and 29% on La"}]}, "r_pm_per_V": {"r33": 1.01, "r51": 0.21, "r13": 0.17, "r41": -0.16}, "electrons_parts_pm_per_V": {"r33": -0.03, "r51": 0.18, "r13": 0.17, "r41": 0.0}, "ions_parts_pm_per_V": {"r33": 1.04, "r51": 0.03, "r13": 0.0, "r41": -0.16}, "refractive_indices_for_light_polarised": {"across c": 2.567, "along c": 2.511}}, "structure": {"cell": {"a": 10.358, "c": 5.851}, "sites": [["La", "6c", 0.1233, 0.3568, 0], ["Cu", "2a", 0, 0, 0.0223], ["Si", "2b", "1/3", "2/3", 0.4138], ["S", "2b", "1/3", "2/3", 0.7732], ["S", "6c", 0.0843, 0.2466, 0.5135], ["S", "6c", 0.1161, 0.5899, 0.2752]], "relaxed_in": "r²SCAN", "starting_structure": "a calculated one from the Materials Project"}, "ground_state": {"method": "r²SCAN", "program": "dft", "energy_above_hull_meV_per_atom": 0, "magnetic_order": "none"}, "notes_on_the_results": {"notes": ["The electrons' response keeps r²SCAN's own gap, which is about 2.0 eV on its k-mesh, though a mesh can miss the band edges. The cell is clamped, as above its acoustic resonances, so the part that a piezoelectric strain adds is left out.", "The product n³r is largest for about the same light and field as r.", "The ratio of n³r to the clamped permittivity along the field is largest for about the same light and field as r."]}, "run_times": {"this_property": ["r²SCAN DFPT Raman tensors and χ⁽²⁾ with their ground state (24 atoms, 36 k-points, further k-points of its own for the field's response): 4.5 min on 16 vCPUs (AMD EPYC).", "r²SCAN DFPT Γ-point phonons, permittivity and Born charges with their ground state (24 atoms, 45 k-points, further k-points of its own for the field's response): 2.7 min on 16 vCPUs (AMD EPYC).", "Together these used 1.9 vCPU-hours."]}}